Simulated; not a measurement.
{"property": "hyperfine couplings of a paramagnetic defect, as ESR and ENDOR would see them", "host": "bixbyite Y₂O₃", "formula": "Y2O3", "defect": "a vacancy of O next to a vacancy of Y", "symbol": "v_O–v_Y", "charge": -2, "spin_S": "1/2", "lies_on": "site 1 of Y's 2 kinds (6 O at a mean 2.28 Å in the crystal)", "method": "Every coupling is calculated by DFT, and not measured, in the plane-wave PAW program VASP 6.6.1 (a patched build), with the tensors as in Szász, Hornos, Marsman and Gali (Phys. Rev. B 88, 075202). Each is under its method's name: the screened hybrid HSE06; DD-PBE0, an unscreened hybrid with a share of 1/ε∞ = 0.267 of exact exchange (with ε∞ from r²SCAN in our DFT code); the meta-GGA r²SCAN; or the GGA PBEsol. With less exact exchange a trapped carrier tends to spread further. The cell has 160 sites, on r²SCAN's lattice from our DFT code, with the Γ point alone, a cutoff of 400 eV and the PAW files O and Y_sv. The starting structure and the spin came from an earlier search over sites, shapes and spins, in r²SCAN and HSE06 in our DFT code. HSE06 relaxed it at that spin, aiming at forces under 0.05 eV/Å. Each method was then made self-consistent at that one structure and spin, from HSE06's orbitals. The contact term includes VASP's perturbative term for the core's polarisation at O, which VASP finds with a GGA's potential in every method. It leaves out the frozen core's polarisation at Y. The calculation is scalar-relativistic, with no spin–orbit coupling, and so has no g shift and no orbital term. It has no vibrations either. Nuclear spins, moments and abundances are from EasySpin's table, after Stone (IAEA INDC(NDS)-0658 and 0650).", "lab_check": "Couplings of a host's own d metal, or of a guest like it, with spin in its d shell are hardly checked, and may be as poor as those of other transition metals. For transition-metal guests' own nuclei, the method missed its check against 28 measured couplings: HSE06's median error in a coupling's size was 39%, with 8 within 30%. DD-PBE0's was 39%, r²SCAN's 51% and PBEsol's 48%. Even the 16 d³ and d⁵ ions of V to Fe, which have little orbital moment, were all too small in size in HSE06, by 30 to 57%. The 5 d⁷ and d⁸ ions of Co, Ni and Cu, whose orbital term is left out, were all too large, by 15 to 216%. For nuclei other than transition-metal guests' own, the method passed its check against 73 measured couplings of 45 centres: HSE06's median error in a coupling's size was 7%, with 65 within 30%. DD-PBE0's was 7%, r²SCAN's 10% and PBEsol's 19%. HSE06's median error in 16 measured quadrupole couplings' sizes was 8%, and 58 of 71 centres had the point group of their source's model. Signs weren't checked, and many of the measured values were read from abstracts or from others' tables. Another 8 measured centres have no finished calculation.", "known_error": "In tests in HSE06 on a few centres, the largest coupling of the atom with the most spin changed by up to 7% in a cell twice as large (5 centres, in SiC, AlN, Si₃N₄ and HfO₂), by up to 3% with a higher cutoff and finer grids (9 centres), and by under 1% when relaxed further (10). In the first two of those tests, weaker couplings changed by up to 11% and 6%. All of those were at the Γ point. For five more centres in smaller cells of InGaZnO₄, In₂O₃ and ZnO, three of them at a mean-value point, the higher cutoff and finer grids changed none by over 4%. In narrower gaps the spin reaches further, and the errors are larger: for Se⁺ in Si, in PBEsol, 512 sites on a mesh changed the nearest Si's coupling by about 20%, and a weaker one by over a factor of two. Each PAW file was tested on a few small radicals or free ions, against all-electron X2C in PySCF in the same functional, with the coupling's operator by our own code. Each isotope below has VASP's error in a for the worst test with s-like spin, and for the worst with pure p or d spin, whose a comes from polarisation alone, where there was such a test. Those errors are percentages of the all-electron HSE06 value, and a positive one lies on the side away from zero. With p or d spin, much of r²SCAN's and PBEsol's difference from HSE06 in a is this error in the core's treatment, so b and the atoms' spins compare the functionals more fairly. The field gradients weren't tested in that way. Quadrupole couplings of B, Zn, Ga, Ge and In may be somewhat off. Searching 61 defects again, with three times the random moves, found a lower state at 7 of their 183 stable charges (4%).", "definitions": "Couplings are for H = S·A·I, with the state's whole spin S, and include the sign of the isotope's magnetic moment. The isotropic part a is the contact term. The axial part b is half of the dipolar principal value of largest size, so an axial tensor has a + 2b along its axis and a − b across it. At g = 2, 28.0 MHz splits a line by 1 mT. Vzz is the electric field gradient's principal value of largest size, and η is |Vxx − Vyy|/|Vzz|. In the methods other than HSE06, b and Vzz are from the principal values whose axes lie nearest to HSE06's. An atom's spin is the net spin, in electrons, of all the space that is nearer to it than to any other atom, so a vacancy's is shared among its neighbours. The parts by angular momentum are those within its PAW sphere, which misses much of a diffuse orbital and can take in some of a neighbour's. Places are in Å from the defect's middle. They and the axes are in the Cartesian frame of the primitive cell below. A small v is a vacancy.", "notes": ["Spin lies in the d shell of Y. Except in high-spin d⁵ and octahedral d³, the missing orbital term can change its couplings by up to a factor of three, or even their sign."], "structure_in_HSE06": {"in_words": "A 6-fold site of Y is empty. A 4-fold site of O is empty. The two empty sites are 2.28 Å apart.", "atoms_as_element_x_y_z_spin": ["Y 1.96 2.36 0.56 0.27", "Y 1.59 -0.80 -2.17 0.28", "Y -0.82 1.99 -1.84 0.14", "O 0.53 -2.35 -1.03 0.02", "O -2.26 0.58 -1.19 0.01", "O 0.79 -1.95 2.23 0.01", "O -2.46 -2.22 1.79 0.00", "O -2.01 1.05 2.06 0.01", "O 0.65 3.51 -0.94 0.04", "O 0.30 0.76 -3.36 0.04", "O 3.05 0.71 1.56 0.05"]}, "spin_on_all_atoms_by_element": {"HSE06": {"O": 0.29, "Y": 0.71}, "DD-PBE0": {"O": 0.29, "Y": 0.71}, "r²SCAN": {"O": 0.29, "Y": 0.7}, "PBEsol": {"O": 0.31, "Y": 0.69}}, "isotopes": {"⁸⁹Y": {"I": "1/2", "γ/2π_MHz/T": -2.095, "natural_abundance_percent": 100.0, "tests_on_radicals": {"with pure d spin": "none", "with s-like spin": {"all_electron_a_in_HSE06_MHz": -782, "VASP's_error_percent": {"HSE06": 3, "r²SCAN": 4, "PBEsol": 3}}, "VASP's_error_in_b_in_HSE06_percent": 8}}, "¹⁷O": {"I": "5/2", "γ/2π_MHz/T": -5.774, "Q_barn": -0.0256, "natural_abundance_percent": 0.038, "tests_on_radicals": {"with s-like spin": {"all_electron_a_in_HSE06_MHz": -275, "VASP's_error_percent": {"HSE06": 3, "r²SCAN": 15, "PBEsol": 6}}, "with pure p spin": {"all_electron_a_in_HSE06_MHz": -58.8, "VASP's_error_percent": {"HSE06": 5, "r²SCAN": 69, "PBEsol": 19}}, "VASP's_error_in_b_in_HSE06_percent": 2}}}, "about_the_shells": "No symmetry was imposed on the runs. The approximate point group has those of the crystal's operations that keep the nearby atoms within 0.07 Å (0.2 Å in a flexible network, if its bonds match), and the main spins and their couplings within 15%, in HSE06 or on a mesh if one was run. Spins and tensors are averaged over it, since the supercell and its k-point often have less symmetry than the defect. Where they split like nuclei by more than that, the group found is too low. A shell is the nuclei of one element that lie about as far from the defect's middle and whose principal values match within about 5% of the largest, by symmetry or by chance. Its values are their mean, and its place, neighbours and axis are those of one of them. Only the defect's own atoms, those with the most spin and the most strongly coupled are given, and none that lies nearly as close to the defect's image in the next cell. The values are for one frozen structure, whose spin can be gathered on fewer atoms than ESR finds. A real centre that hops or tunnels between like distortions shows their average, and one on another of the host's sites may differ.", "approximate_point_group": "C1", "shells": [{"nucleus": "⁸⁹Y", "count": 1, "role": "the one with the most spin in HSE06", "place_Å": "1.59 -0.80 -2.17", "neighbours": "5 O at 2.20 to 2.35 Å", "spin_on_each_atom": {"HSE06": 0.282, "DD-PBE0": 0.282, "r²SCAN": 0.281, "PBEsol": 0.271}, "spin_in_its_sphere_in_HSE06": {"s": 0.02, "p": 0.041, "d": 0.075, "f": 0.002}, "isotropic_a_MHz": {"HSE06": -98.1, "DD-PBE0": -98.0, "r²SCAN": -103, "PBEsol": -102}, "axial_b_MHz": {"HSE06": -5.34, "DD-PBE0": -5.41, "r²SCAN": -5.95, "PBEsol": -4.9}, "principal_values_in_HSE06_MHz": [-109, -93.2, -92.4], "axis_of_b_in_HSE06": "-0.04 0.66 0.75"}, {"nucleus": "⁸⁹Y", "count": 1, "place_Å": "1.96 2.36 0.56", "from_the_nearest_atom_with_the_most_spin_Å": 4.2, "neighbours": "5 O at 2.22 to 2.30 Å", "spin_on_each_atom": {"HSE06": 0.265, "DD-PBE0": 0.266, "r²SCAN": 0.262, "PBEsol": 0.246}, "spin_in_its_sphere_in_HSE06": {"s": 0.017, "p": 0.048, "d": 0.054, "f": 0.003}, "isotropic_a_MHz": {"HSE06": -85.6, "DD-PBE0": -85.9, "r²SCAN": -90.4, "PBEsol": -85.9}, "axial_b_MHz": {"HSE06": -6.89, "DD-PBE0": -6.96, "r²SCAN": -7.71, "PBEsol": -6.39}, "principal_values_in_HSE06_MHz": [-99.4, -79.4, -78.1], "axis_of_b_in_HSE06": "0.37 0.73 0.58"}, {"nucleus": "⁸⁹Y", "count": 1, "place_Å": "-0.82 1.99 -1.84", "from_the_nearest_atom_with_the_most_spin_Å": 3.7, "neighbours": "5 O at 2.11 to 2.34 Å", "spin_on_each_atom": {"HSE06": 0.135, "DD-PBE0": 0.135, "r²SCAN": 0.134, "PBEsol": 0.132}, "spin_in_its_sphere_in_HSE06": {"s": 0.006, "p": 0.025, "d": 0.033, "f": 0.003}, "isotropic_a_MHz": {"HSE06": -31.4, "DD-PBE0": -31.4, "r²SCAN": -32.4, "PBEsol": -34.4}, "axial_b_MHz": {"HSE06": -3.7, "DD-PBE0": -3.73, "r²SCAN": -4.27, "PBEsol": -3.62}, "principal_values_in_HSE06_MHz": [-38.8, -27.8, -27.5], "axis_of_b_in_HSE06": "0.61 -0.52 0.60"}, {"nucleus": "¹⁷O", "count": 1, "place_Å": "0.30 0.76 -3.36", "from_the_nearest_atom_with_the_most_spin_Å": 2.35, "neighbours": "4 Y at 2.25 to 2.35 Å", "spin_on_each_atom": {"HSE06": 0.044, "DD-PBE0": 0.044, "r²SCAN": 0.043, "PBEsol": 0.042}, "spin_in_its_sphere_in_HSE06": {"s": 0.001, "p": 0.01}, "isotropic_a_MHz": {"HSE06": -11.5, "DD-PBE0": -11.6, "r²SCAN": -12.8, "PBEsol": -10.9}, "core's_part_of_a_in_HSE06_MHz": 1.64, "axial_b_MHz": {"HSE06": -2.57, "DD-PBE0": -2.62, "r²SCAN": -2.88, "PBEsol": -2.22}, "principal_values_in_HSE06_MHz": [-16.6, -8.96, -8.81], "axis_of_b_in_HSE06": "0.31 0.28 0.91", "quadrupole_coupling_eQVzz/h_MHz": {"HSE06": 0.49, "DD-PBE0": 0.5, "r²SCAN": 0.56, "PBEsol": 0.5}, "η_in_HSE06": 0.74}, {"nucleus": "¹⁷O", "count": 1, "place_Å": "3.05 0.71 1.56", "from_the_nearest_atom_with_the_most_spin_Å": 4.29, "neighbours": "4 Y at 2.22 to 2.34 Å", "spin_on_each_atom": {"HSE06": 0.047, "DD-PBE0": 0.047, "r²SCAN": 0.047, "PBEsol": 0.046}, "spin_in_its_sphere_in_HSE06": {"s": 0.001, "p": 0.011}, "isotropic_a_MHz": {"HSE06": -10.8, "DD-PBE0": -11.0, "r²SCAN": -12.6, "PBEsol": -10.9}, "core's_part_of_a_in_HSE06_MHz": 1.68, "axial_b_MHz": {"HSE06": -2.46, "DD-PBE0": -2.49, "r²SCAN": -2.84, "PBEsol": -2.23}, "principal_values_in_HSE06_MHz": [-15.8, -8.57, -8.18], "axis_of_b_in_HSE06": "0.52 0.44 0.73", "quadrupole_coupling_eQVzz/h_MHz": {"HSE06": 0.75, "DD-PBE0": 0.76, "r²SCAN": 0.85, "PBEsol": 0.75}, "η_in_HSE06": 0.91}, {"nucleus": "¹⁷O", "count": 1, "place_Å": "0.65 3.51 -0.94", "from_the_nearest_atom_with_the_most_spin_Å": 4.58, "neighbours": "4 Y at 2.28 to 2.30 Å", "spin_on_each_atom": {"HSE06": 0.039, "DD-PBE0": 0.04, "r²SCAN": 0.038, "PBEsol": 0.036}, "spin_in_its_sphere_in_HSE06": {"s": 0.001, "p": 0.007}, "isotropic_a_MHz": {"HSE06": -11.2, "DD-PBE0": -11.3, "r²SCAN": -12.1, "PBEsol": -10.8}, "core's_part_of_a_in_HSE06_MHz": 0.96, "axial_b_MHz": {"HSE06": -1.82, "DD-PBE0": -1.88, "r²SCAN": -2.03, "PBEsol": -1.31}, "principal_values_in_HSE06_MHz": [-14.8, -9.51, -9.17], "axis_of_b_in_HSE06": "-0.21 0.97 0.16", "quadrupole_coupling_eQVzz/h_MHz": {"HSE06": -1.04, "DD-PBE0": -1.05, "r²SCAN": -1.11, "PBEsol": -1.05}, "η_in_HSE06": 0.54}, {"nucleus": "¹⁷O", "count": 1, "place_Å": "3.19 3.58 2.01", "from_the_nearest_atom_with_the_most_spin_Å": 6.26, "neighbours": "4 Y at 2.25 to 2.30 Å", "spin_on_each_atom": {"HSE06": 0.011, "DD-PBE0": 0.011, "r²SCAN": 0.012, "PBEsol": 0.012}, "spin_in_its_sphere_in_HSE06": {"s": 0.001, "p": 0.007}, "isotropic_a_MHz": {"HSE06": -9.89, "DD-PBE0": -9.79, "r²SCAN": -10.8, "PBEsol": -11.1}, "core's_part_of_a_in_HSE06_MHz": 1.13, "axial_b_MHz": {"HSE06": -1.61, "DD-PBE0": -1.6, "r²SCAN": -1.73, "PBEsol": -1.61}, "principal_values_in_HSE06_MHz": [-13.1, -8.3, -8.25], "axis_of_b_in_HSE06": "0.70 0.38 0.61", "quadrupole_coupling_eQVzz/h_MHz": {"HSE06": -0.8, "DD-PBE0": -0.82, "r²SCAN": -0.88, "PBEsol": -0.76}, "η_in_HSE06": 0.81}, {"nucleus": "¹⁷O", "count": 1, "place_Å": "0.74 -2.07 -3.83", "from_the_nearest_atom_with_the_most_spin_Å": 2.25, "neighbours": "4 Y at 2.23 to 2.38 Å", "spin_on_each_atom": {"HSE06": 0.011, "DD-PBE0": 0.011, "r²SCAN": 0.013, "PBEsol": 0.014}, "spin_in_its_sphere_in_HSE06": {"s": 0.001, "p": 0.006}, "isotropic_a_MHz": {"HSE06": -9.01, "DD-PBE0": -8.9, "r²SCAN": -10.2, "PBEsol": -10.7}, "core's_part_of_a_in_HSE06_MHz": 0.95, "axial_b_MHz": {"HSE06": -1.41, "DD-PBE0": -1.4, "r²SCAN": -1.63, "PBEsol": -1.54}, "principal_values_in_HSE06_MHz": [-11.8, -7.63, -7.57], "axis_of_b_in_HSE06": "0.81 0.14 0.57", "quadrupole_coupling_eQVzz/h_MHz": {"HSE06": -0.79, "DD-PBE0": -0.8, "r²SCAN": -0.87, "PBEsol": -0.79}, "η_in_HSE06": 0.92}], "agreement_between_methods": {"about": "Each is against HSE06. The overlap is 1 − Σ|s − s′|/Σ(|s| + |s′|) over all atoms, and is 1 where their spins are the same. The counts and the mean are over the shells above that have a principal value of 5 MHz or more in HSE06, and the mean is of the changes' sizes, in the principal value whose axis lies nearest to that of HSE06's largest. DD-PBE0 has nearly HSE06's share of exact exchange in this host, so their agreement is little test.", "DD-PBE0": {"overlap_of_the_atoms'_spins": 1.0, "shells_with_the_same_sign_of_a": "8 of 8", "same_strongest_shell": true, "mean_change_in_the_largest_principal_value_percent": 1}, "r²SCAN": {"overlap_of_the_atoms'_spins": 0.99, "shells_with_the_same_sign_of_a": "8 of 8", "same_strongest_shell": true, "mean_change_in_the_largest_principal_value_percent": 10}, "PBEsol": {"overlap_of_the_atoms'_spins": 0.96, "shells_with_the_same_sign_of_a": "8 of 8", "same_strongest_shell": true, "mean_change_in_the_largest_principal_value_percent": 7}}, "host_crystal": {"space_group": "Ia-3", "primitive_cell_Å": ["5.3045 5.3045 5.3045", "5.3045 -5.3045 -5.3045", "-5.3045 5.3045 -5.3045"], "supercell_matrix": [[-1, 1, 0], [0, -1, 1], [1, 2, 1]], "nearest_image_Å": 15}, "run_times": ["a rough start in PBEsol or PBEsol+U, an HSE06 relaxation, and the couplings in HSE06 and then in the three other methods, in VASP (158 atoms): 5,632 s on 32 vCPUs (AMD EPYC)."]}